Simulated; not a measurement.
{"subject": "4H-SiC with In on 0.781% of the C sites (3.8×10²⁰ cm⁻³)", "series": ["Dopants on 0.781% of the C sites of 4H-SiC (3.8×10²⁰ cm⁻³)", "In on C in 4H-SiC"], "host": {"name": "4H-SiC", "space_group": "P6_3mc", "conventional_vectors_ang": {"a": [1.539, -2.665, 0.0], "b": [-3.078, 0.0, 0.0], "c": [0.0, 0.0, -10.077]}, "about": "Its lattice was relaxed beforehand in our DFT code, with r²SCAN.", "conduction_edge_at": "M", "valence_edge_at": "Γ"}, "cell": {"about": "One neutral dopant in a periodic cell with the undoped lattice, so the dopants form an ordered array, all of them substitutional, with no pairs, clusters or compensating defects. It doesn't show whether so much can be dissolved, or how much of it would be active in a real sample. In particular, one neutral dopant can't form a negative DX centre by taking another's electron.", "formula": "Si128C127In", "nearest_dopants_apart_ang": 12.3, "vectors_ang": [[12.311, 0.0, 0.0], [-6.156, 10.662, 0.0], [0.0, 0.0, 20.154]]}, "structure": {"method": "r²SCAN in VASP 6.6.1 (our patched build), on a k-mesh of 3×3×3, through Γ, with our own optimiser. PBEsol first relaxed 12 starts with no symmetry in a cell of 72 atoms: the dopant on each of the 2 distinct sites, and on the best one or two, with its neighbours moved out or in, with a bond broken in either of two ways, and shaken. r²SCAN then relaxed the lowest few there, each with the symmetry that it nearly had, and the best once more with no symmetry and a bond stretched. The lowest, and up to three others that might be lower at this concentration, were then relaxed in this cell. A form with less symmetry is taken only if it's lower by about 0.03 eV. In r²SCAN, a dopant whose valence differs from the replaced atom's began with a moment, and unless one is given lost it, or was lower without it. A hybrid's own relaxation, which wasn't run, might trap a carrier that this leaves free.", "site": "C 2b, beside 4 Si (hexagonal)", "point_group": "3m", "keeps_the_site's_symmetry": true, "dopant's_move_ang": 0.04, "bonds_ang": ["Si 2.274", "Si 2.290", "Si 2.290", "Si 2.290"], "moment_bohr_magnetons": 0.99, "the_replaced_atom's_bonds_ang": ["Si 1.883", "Si 1.883", "Si 1.883", "Si 1.895"], "atoms_near_the_dopant_ang": ["In 0.000 0.000 0.000", "Si 0.000 0.000 -2.274", "Si 1.849 1.067 0.828", "Si -1.849 1.067 0.828", "Si 0.000 -2.135 0.828", "C 3.161 0.002 0.035", "C -3.161 0.002 0.035", "C -1.583 2.737 0.035", "C 1.579 -2.739 0.035", "C 1.583 2.737 0.035", "C -1.579 -2.739 0.035", "C 1.599 0.923 -2.604", "C -1.598 0.923 -2.604", "C 0.000 -1.846 -2.604", "C 1.589 0.917 2.666", "C -1.589 0.917 2.666", "C 0.000 -1.834 2.666", "Si 3.081 0.012 -1.873", "Si -1.551 2.662 -1.873", "Si 1.530 -2.674 -1.873", "Si 1.551 2.662 -1.873", "Si -3.081 0.012 -1.873", "Si -1.530 -2.674 -1.873", "Si 0.000 3.556 0.666", "Si 3.080 -1.778 0.666", "Si -3.080 -1.778 0.666", "Si 1.547 -0.893 3.212", "Si 0.000 1.787 3.212", "Si -1.547 -0.893 3.212"], "other_forms": [{"energy_over_it_eV": 0.08, "site": "C 2a, beside 4 Si (quasi-cubic)", "point_group": "3m", "keeps_the_site's_symmetry": true, "dopant's_move_ang": 0.06, "bonds_ang": ["Si 2.255", "Si 2.291", "Si 2.291", "Si 2.291"], "moment_bohr_magnetons": 0.99}], "notes": ["Another site or form lies close, and the other methods might prefer it."]}, "lattice_strain": {"method": "r²SCAN in VASP 6.6.1 (our patched build): the doped cell's stress, less the undoped cell's and corrected for the plane waves' cutoff and the forces left on its atoms, over the host's stiffness. This is the strain that would free the cell, to first order, averaged over the dopant's orientations. It includes the free carriers' own effect. The bands below are at the undoped lattice, and the gap's further change is the undoped host's under this strain, in r²SCAN.", "known_error": "Against measured lattices, for 17 dopants in Si, Ge, diamond, GaAs, GaSb and two oxides, the median error in the strain over the dopants' density was 0.25 Å³, or 9%, with every sign right, which passed our check. In those oxides, Nb's in SrTiO₃ was 1% too large, and Sn's in In₂O₃ 37% too small. It has no layered host.", "mean_linear_strain_percent": 0.287, "by_axis_percent": {"across c": 0.255, "along c": 0.349}, "linear_strain_over_the_dopants'_density_ang3": 7.58, "gap's_further_change_eV": -0.01}, "bands": {"method": "Each method is a self-consistent run in VASP 6.6.1 (our patched build) on the structure above, with a Gaussian smearing of 0.08 eV and no spin–orbit coupling. Our own script unfolds its orbitals by projecting them on the host's Bloch states. A doped cell's band edge is where most of the weight of the host's edge state has gone, so the dopant's own states may lie in the gap beyond it. Where the dopant splits degenerate states, an edge or valley is the mean of those that fold onto one k-point of the cell. Changes are from the same cell with no dopant, and an edge's own shift is against the mean potential at the cores of the host's atoms beyond the dopant's neighbours. A share on an atom is that of the weight within all the atoms' spheres. Carriers count as free where over half of their orbital (or 35%, if that gives a whole number of them) lies on the host's few states nearest the edge, or nearly all on its nearest dozen, and the edge itself holds some. Two filled orbitals that share one such state evenly count as one. The plane waves reach 430 eV, with the PAW files C_GW, In_d_GW and Si_GW. The array folds host states near the valence edge onto each other, and the dopant's self-consistent potential mixes them. The scattering potential is the root-mean-square matrix element between those that first become nearly level, about 0.06 eV from the edge and 0.31 Å⁻¹ apart, times the cell's volume. Where a second band is nearly level at the same wavevector, the mean includes the element with it too, which may be zero by symmetry. In the Born approximation the rate of scattering between them goes as its square. It isn't a mobility, and says nothing of scattering between other states. It's left out where the dopant mixes them strongly with further levels. Levels are from the doped cell's valence edge, and their ranges are over the k-points that were run. The dopant's own are the states with over a quarter of their weight on it, within the energies that were looked at.", "known_error": "Which of a dopant's carriers are bound, and its own levels, weren't checked against measurements, and one dopant in a cell can't be a mixture of charge states. Mo on 6.25% of In₂O₃'s In sites has no free electrons here in HSE06, though measured Mo-doped films have 2 to 5×10²⁰ cm⁻³. In our tests on F in ZnO and Al in Si, a cutoff of 620 eV with finer grids moved the meta-GGAs' change of gap, Fermi level and mass by at most 1%. For Al in 54 atoms of Si, a finer k-mesh moved HSE06's by 3%, 1% and under 1%. The array's shape matters. For 147 dopants in two shapes of cell, scaled to one concentration, r²SCAN's change of gap differed by a median of 0.012 eV (28% of it), and for one in ten by over 0.04 eV, or more than its own size.", "r²SCAN, a meta-GGA": {"k_mesh": "3×3×3, through Γ", "spin": "It was started with a moment, and the array's moments are all parallel. An edge's level is the two spins' mean.", "outcome": "It gives no free carriers to the host's bands. The Fermi level lies in a partly filled band of the dopant's own making.", "moment_bohr_magnetons": {"cell": 0.99, "in_the_dopant's_sphere": 0.22, "in_its_neighbours'": 0.18}, "undoped_gap_eV": 2.605, "gap_change_eV": 0.043, "conduction_edge": {"shift_eV": 0.001, "weight_kept_percent": 96, "on_the_dopant_percent": 2.1, "split_in_the_majority_spin_between": [{"shift_eV": -0.078, "weight_percent": 27}, {"shift_eV": 0.024, "weight_percent": 66}], "minority_spin_over_majority_eV": 0.007}, "valence_edge": {"shift_eV": -0.042, "weight_kept_percent": 88, "on_the_dopant_percent": 0.2, "minority_spin_over_majority_eV": 0.003}, "valence_band_at_the_level_that_one_hole_for_each_dopant_would_reach": {"slope_over_the_undoped_band's": 0.97, "at_each_pair_of_k_points": [0.96, 0.98], "with_only_the_seven_nearest_put_down_to_the_array": 0.98, "with_the_array's_own_slowing": 0.87, "weight_kept_percent": 84, "on_the_dopant_percent": 0.2, "on_the_replaced_atom_when_undoped_percent": 0.6}, "impurity_bands_in_the_gap": [{"spin": "minority", "mean_eV": 1.13, "range_eV": [1.09, 1.15], "filled_percent": 100, "on_the_dopant_percent": 31, "on_its_neighbours_percent": 26, "can_hold_electrons": 1}, {"spin": "majority", "mean_eV": 1.17, "range_eV": [1.0, 1.47], "filled_percent": 100, "on_the_dopant_percent": 31, "on_its_neighbours_percent": 25, "can_hold_electrons": 3}, {"spin": "minority", "mean_eV": 1.62, "range_eV": [1.43, 1.85], "filled_percent": 50, "on_the_dopant_percent": 32, "on_its_neighbours_percent": 26, "can_hold_electrons": 2}], "dopant's_own_levels": [{"shell": "p", "lies": "in the gap", "spin": "minority", "mean_eV": 1.13, "range_eV": [1.1, 1.15], "filled_percent": 100, "on_the_dopant_percent": 31}, {"shell": "p", "lies": "in the gap", "spin": "majority", "mean_eV": 1.17, "range_eV": [1.0, 1.47], "filled_percent": 100, "on_the_dopant_percent": 31}, {"shell": "p", "lies": "in the gap", "spin": "minority", "mean_eV": 1.62, "range_eV": [1.43, 1.85], "filled_percent": 51, "on_the_dopant_percent": 32}], "energies_looked_at_eV": [-1.2, 5.7]}, "TASK, a meta-GGA made for band gaps": {"k_mesh": "3×3×3, through Γ", "spin": "It was started with a moment, and the array's moments are all parallel. An edge's level is the two spins' mean.", "outcome": "It gives no free carriers to the host's bands. The Fermi level lies in a partly filled band of the dopant's own making.", "moment_bohr_magnetons": {"cell": 1.0, "in_the_dopant's_sphere": 0.27, "in_its_neighbours'": 0.19}, "undoped_gap_eV": 2.955, "gap_change_eV": 0.04, "conduction_edge": {"shift_eV": -0.003, "weight_kept_percent": 96, "on_the_dopant_percent": 2.1, "split_in_the_minority_spin_between": [{"shift_eV": -0.083, "weight_percent": 28}, {"shift_eV": 0.031, "weight_percent": 66}], "minority_spin_over_majority_eV": 0.008}, "valence_edge": {"shift_eV": -0.043, "weight_kept_percent": 88, "on_the_dopant_percent": 0.2, "minority_spin_over_majority_eV": 0.003}, "valence_band_at_the_level_that_one_hole_for_each_dopant_would_reach": {"slope_over_the_undoped_band's": 0.97, "at_each_pair_of_k_points": [0.96, 0.98], "with_only_the_seven_nearest_put_down_to_the_array": 0.97, "with_the_array's_own_slowing": 0.87, "weight_kept_percent": 84, "on_the_dopant_percent": 0.2, "on_the_replaced_atom_when_undoped_percent": 0.6}, "impurity_bands_in_the_gap": [{"spin": "minority", "mean_eV": 1.24, "range_eV": [1.21, 1.26], "filled_percent": 100, "on_the_dopant_percent": 31, "on_its_neighbours_percent": 26, "can_hold_electrons": 1}, {"spin": "majority", "mean_eV": 1.29, "range_eV": [1.09, 1.6], "filled_percent": 100, "on_the_dopant_percent": 32, "on_its_neighbours_percent": 25, "can_hold_electrons": 3}, {"spin": "minority", "mean_eV": 1.78, "range_eV": [1.59, 2.01], "filled_percent": 50, "on_the_dopant_percent": 33, "on_its_neighbours_percent": 26, "can_hold_electrons": 2}], "dopant's_own_levels": [{"shell": "p", "lies": "in the gap", "spin": "minority", "mean_eV": 1.24, "range_eV": [1.21, 1.26], "filled_percent": 100, "on_the_dopant_percent": 31}, {"shell": "p", "lies": "in the gap", "spin": "majority", "mean_eV": 1.29, "range_eV": [1.1, 1.6], "filled_percent": 100, "on_the_dopant_percent": 32}, {"shell": "p", "lies": "in the gap", "spin": "minority", "mean_eV": 1.78, "range_eV": [1.59, 2.01], "filled_percent": 51, "on_the_dopant_percent": 33}], "energies_looked_at_eV": [-1.2, 6.4]}, "LAK, a meta-GGA made for gaps and bonding": {"k_mesh": "3×3×3, through Γ", "spin": "It was started with a moment, and the array's moments are all parallel. An edge's level is the two spins' mean.", "outcome": "It gives no free carriers to the host's bands. The Fermi level lies in a partly filled band of the dopant's own making.", "moment_bohr_magnetons": {"cell": 1.0, "in_the_dopant's_sphere": 0.3, "in_its_neighbours'": 0.18}, "undoped_gap_eV": 3.008, "gap_change_eV": 0.03, "conduction_edge": {"shift_eV": -0.011, "weight_kept_percent": 96, "on_the_dopant_percent": 2.0, "split_in_the_majority_spin_between": [{"shift_eV": -0.139, "weight_percent": 24}, {"shift_eV": 0.023, "weight_percent": 66}], "minority_spin_over_majority_eV": 0.007}, "valence_edge": {"shift_eV": -0.041, "weight_kept_percent": 88, "on_the_dopant_percent": 0.2, "minority_spin_over_majority_eV": 0.004}, "valence_band_at_the_level_that_one_hole_for_each_dopant_would_reach": {"slope_over_the_undoped_band's": 0.97, "at_each_pair_of_k_points": [0.96, 0.98], "with_only_the_seven_nearest_put_down_to_the_array": 0.97, "with_the_array's_own_slowing": 0.87, "weight_kept_percent": 84, "on_the_dopant_percent": 0.1, "on_the_replaced_atom_when_undoped_percent": 0.6}, "impurity_bands_in_the_gap": [{"spin": "minority", "mean_eV": 1.24, "range_eV": [1.21, 1.26], "filled_percent": 100, "on_the_dopant_percent": 31, "on_its_neighbours_percent": 27, "can_hold_electrons": 1}, {"spin": "majority", "mean_eV": 1.25, "range_eV": [1.1, 1.52], "filled_percent": 100, "on_the_dopant_percent": 32, "on_its_neighbours_percent": 26, "can_hold_electrons": 3}, {"spin": "minority", "mean_eV": 1.79, "range_eV": [1.6, 2.0], "filled_percent": 50, "on_the_dopant_percent": 32, "on_its_neighbours_percent": 27, "can_hold_electrons": 2}], "dopant's_own_levels": [{"shell": "p", "lies": "in the gap", "spin": "minority", "mean_eV": 1.24, "range_eV": [1.22, 1.26], "filled_percent": 100, "on_the_dopant_percent": 31}, {"shell": "p", "lies": "in the gap", "spin": "majority", "mean_eV": 1.25, "range_eV": [1.11, 1.52], "filled_percent": 100, "on_the_dopant_percent": 32}, {"shell": "p", "lies": "in the gap", "spin": "minority", "mean_eV": 1.79, "range_eV": [1.6, 2.0], "filled_percent": 51, "on_the_dopant_percent": 32}], "energies_looked_at_eV": [-1.2, 6.1]}, "no_result": {"HSE06": "It wasn't run in this cell."}}, "run_times": ["PBEsol relaxation of a doped cell in VASP, 12 runs (72 atoms): 148 to 619 s each on 8 vCPUs (AMD EPYC, Intel Xeon).", "r²SCAN relaxation of a doped cell in VASP, 6 runs (72 to 256 atoms): 728 to 21,725 s each on 32 vCPUs (AMD EPYC, Intel Xeon).", "r²SCAN bands of the doped cell in VASP (256 atoms): 6,710 s on 32 vCPUs (AMD EPYC).", "r²SCAN bands of the undoped cell in VASP (256 atoms): 3,751 s on 32 vCPUs (AMD EPYC).", "TASK bands of the doped cell in VASP (256 atoms): 9,256 s on 32 vCPUs (AMD EPYC).", "TASK bands of the undoped cell in VASP (256 atoms): 2,462 s on 32 vCPUs (AMD EPYC).", "LAK bands of the doped cell in VASP (256 atoms): 8,139 s on 32 vCPUs (AMD EPYC).", "LAK bands of the undoped cell in VASP (256 atoms): 3,031 s on 32 vCPUs (AMD EPYC).", "r²SCAN stress of the doped cell in VASP (256 atoms): 9,392 s on 32 vCPUs (AMD EPYC).", "r²SCAN stress of the undoped cell in VASP (256 atoms): 3,316 s on 32 vCPUs (AMD EPYC)."]}